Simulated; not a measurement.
{"material": "CuZn(110) on LaScO₃(001) (orthorhombic perovskite structure)", "family": "metal films on oxides and halides", "design": {"metal": "CuZn(110)", "substrate": "LaScO3(001)"}, "interface": "CuZn(110) on LaScO₃(001) (orthorhombic perovskite structure)", "metal_structure": "caesium chloride", "model": "A clean film on a clean face, at 0 K. It is strained to a common cell with at least six of its atoms to a layer, and never to a smaller one or a multiple of that, even where the two lattices match, so it usually meets the face at many different sites. The work of adhesion is the work to part them, or twice the metal's surface energy if that is less. The contact angle follows from it by the Young–Dupré equation.", "method": "r²SCAN+rVV10 with PAW at 450 eV, in the DFT code. The learned potential PET-MAD searched for the face's reconstruction and the film's placing, and DFT relaxed the lowest that it found, with the ceramic's lower half held and the film's outer layers rigid. There is no dipole correction. Each material's crystal and surface energy, and an insulator's band edges, were calculated once beforehand, and aren't among this design's timed runs.", "check_against_measurements": {"summary": "The work of adhesion was compared with published wetting, mostly read at second hand (Harding 1970, Ogino 1973, Li 1992, Gladkikh 2015, and others). Nearly all is of liquid drops, whose works were divided by 0.78, the median ratio of the liquids' measured tensions to the calculated surface energies. On 46 pairs, changes were 0.73 J/m² off, against 0.84 for predicting none, but changes of substrate alone were no better than predicting none, and Fe, Co and Ni on silica came out about 1 J/m² too low. So the least change is supported only for a change of metal. A single contact angle, fitted to all pairs, does better, at 0.60. Pairs that reacted in the laboratory were left out, though some are allowed here, such as Ti on MgO. The angle was not scored, and the height and the barrier are unchecked. Three pairs that were found later, on Y₂O₃ and BaTiO₃, were missed by 0.4 to 0.6 J/m², and leave those figures nearly as they are. Only 16 of the listed crystals were compared, so the rest are unchecked, as are films of Sb, Bi and compounds.", "properties": {"work of adhesion": {"bar": "missed, with an error in a change of 0.73 J/m² where at most 0.45 was allowed, and 73% of signs right where 80% were needed", "least_change_taken_as_resolved": "0.8 J/m²"}}, "failed": {"a work of adhesion's change between two substrates": "an error in a change of 0.68 J/m², against a bar of 0.45 and 0.60 for predicting no change"}}, "warnings": ["The film is perfectly ordered, and none of its elements is let gather at a face. Its contact angle is only formal."], "work_of_adhesion_J_per_m2": 1.14, "work_to_part_J_per_m2": 1.14, "work_to_part_before_sides_relax_J_per_m2": 1.45, "work_to_part_by_PET_MAD_J_per_m2": 0.83, "given_back_as_sides_relax_J_per_m2": {"film": 0.14, "ceramic": 0.17}, "contact_angle_degrees": 107, "metal_surface_energy_J_per_m2": 1.61, "ceramic_surface_energy_mean_of_both_faces_J_per_m2": 1.52, "first_layer_above_highest_ceramic_atom_angstrom": 2.1, "first_layer_to_nearest_ceramic_atom": {"Cu–O": {"least_angstrom": 2.18, "mean_angstrom": 3.07, "film_atoms": 4, "film_atoms_near_the_least": 1, "near_means_within_angstrom": 0.35}, "Cu–La": {"least_angstrom": 3.12, "mean_angstrom": 3.51, "film_atoms": 4, "film_atoms_near_the_least": 2, "near_means_within_angstrom": 0.35}, "Cu–Sc": {"least_angstrom": 3.37, "mean_angstrom": 4.09, "film_atoms": 4, "film_atoms_near_the_least": 1, "near_means_within_angstrom": 0.35}, "Zn–O": {"least_angstrom": 1.98, "mean_angstrom": 2.68, "film_atoms": 4, "film_atoms_near_the_least": 2, "near_means_within_angstrom": 0.35}, "Zn–La": {"least_angstrom": 3.57, "mean_angstrom": 3.71, "film_atoms": 4, "film_atoms_near_the_least": 4, "near_means_within_angstrom": 0.35}, "Zn–Sc": {"least_angstrom": 3.25, "mean_angstrom": 3.27, "film_atoms": 4, "film_atoms_near_the_least": 4, "near_means_within_angstrom": 0.35}}, "in_the_top_angstrom_of_a_cell_of_the_bare_face": "3 O, 2 La and 2 Sc", "area_angstrom2": 46.6, "film_principal_strains": [-0.0063, -0.0181], "angle_as_laid_between_film_shortest_in_plane_bond_and_face_shortest_repeat_degrees": 54.4, "k_mesh": [5, 3, 1], "electron_barrier_with_HSE06_edges_eV": 2.43, "ceramic_HSE06_gap_on_its_mesh_eV": 5.86, "barrier_range_over_the_middle_atoms_eV": 0.37, "barrier_definition": "The bulk's HSE06 conduction edge, lined up on the electrostatic potential at the slab's middle atoms, less the slab's r²SCAN+rVV10 Fermi level. The range is the span of those atoms' line-ups. That span is between single sites of a thin, relaxed slab, and isn't the mean's error. In 173 test designs the innermost atoms alone moved the mean by at most about 0.25 eV.", "bulk_HSE06_and_r2SCAN_edges_seconds_on_16_CPUs": 309, "crystals": ["LaScO₃ is indexed in Pnma, with a = 5.776 Å, b = 8.071 Å, c = 5.665 Å, as DFT relaxed it. It started from the Crystallography Open Database's entry 1532823, which PET-MAD relaxed first.", "CuZn is indexed in Pm-3m, with a = 2.906 Å, as DFT relaxed it. It started from the Crystallography Open Database's entry 9008814, which PET-MAD relaxed first."], "structure_relaxed_by_PET_MAD": {"cell_angstrom": [[5.776, 0.0, 0.0], [0.0, 8.071, 0.0], [0.0, 0.0, 29.563]], "elements": ["O", "O", "O", "La", "Sc", "Sc", "La", "O", "O", "O", "O", "O", "O", "La", "Sc", "Sc", "La", "O", "O", "O", "O", "O", "O", "La", "Sc", "Sc", "La", "O", "O", "O", "O", "O", "O", "La", "Sc", "Sc", "La", "O", "O", "O", "Zn", "Zn", "Zn", "Zn", "Cu", "Cu", "Cu", "Cu", "Zn", "Zn", "Zn", "Zn", "Cu", "Cu", "Cu", "Cu", "Zn", "Zn", "Zn", "Zn", "Cu", "Cu", "Cu", "Cu", "Zn", "Zn", "Zn", "Zn", "Cu", "Cu", "Cu", "Cu"], "positions_angstrom": [[3.713, 4.114, 5.5], [3.713, 8.003, 5.502], [0.271, 2.022, 5.806], [2.697, 6.058, 6.321], [5.529, 0.083, 6.372], [5.529, 3.96, 6.371], [2.684, 2.023, 6.149], [0.149, 6.058, 6.53], [1.631, 3.757, 7.514], [1.63, 0.295, 7.516], [4.666, 3.684, 8.126], [4.666, 0.357, 8.128], [3.124, 6.056, 8.607], [0.253, 2.021, 9.157], [2.876, 8.07, 9.166], [2.877, 4.042, 9.165], [5.584, 6.056, 9.18], [2.703, 2.02, 9.693], [1.18, 4.453, 10.339], [1.18, 7.654, 10.339], [4.07, 4.455, 10.878], [4.071, 7.652, 10.877], [5.581, 2.02, 11.495], [2.649, 6.056, 11.959], [5.768, 8.068, 12.031], [5.768, 4.042, 12.031], [3.151, 2.022, 12.044], [0.207, 6.056, 12.585], [1.794, 3.689, 13.076], [1.799, 0.347, 13.072], [4.601, 3.64, 13.764], [4.605, 0.394, 13.767], [3.119, 6.055, 14.411], [5.925, 2.02, 14.996], [2.785, 0.025, 14.798], [2.785, 4.013, 14.799], [5.544, 6.057, 14.893], [2.644, 2.019, 15.334], [0.976, 4.248, 15.708], [0.978, 7.863, 15.707], [4.162, 4.035, 17.729], [4.164, 8.076, 17.724], [6.99, 4.085, 17.664], [6.99, 8.024, 17.664], [5.458, 6.056, 18.122], [5.524, 2.019, 18.055], [2.829, 6.056, 17.967], [2.794, 2.018, 17.483], [4.103, 6.06, 20.086], [4.041, 2.027, 19.955], [7.03, 6.063, 19.961], [7.092, 2.024, 19.893], [5.576, 4.019, 19.879], [5.572, 8.101, 19.878], [2.662, 4.067, 19.808], [2.667, 8.056, 19.807], [4.117, 4.05, 22.008], [4.117, 8.086, 22.008], [7.005, 4.05, 22.008], [7.005, 8.086, 22.008], [5.561, 6.068, 22.008], [5.561, 2.032, 22.008], [2.673, 6.068, 22.008], [2.673, 2.032, 22.008], [4.117, 6.068, 24.063], [4.117, 2.032, 24.063], [7.005, 6.068, 24.063], [7.005, 2.032, 24.063], [5.561, 4.05, 24.063], [5.561, 8.086, 24.063], [2.673, 4.05, 24.063], [2.673, 8.086, 24.063]]}, "structure_relaxed_by_DFT": {"cell_angstrom": [[5.776, 0.0, 0.0], [0.0, 8.071, 0.0], [0.0, 0.0, 29.563]], "elements": ["O", "O", "O", "La", "Sc", "Sc", "La", "O", "O", "O", "O", "O", "O", "La", "Sc", "Sc", "La", "O", "O", "O", "O", "O", "O", "La", "Sc", "Sc", "La", "O", "O", "O", "O", "O", "O", "La", "Sc", "Sc", "La", "O", "O", "O", "Zn", "Zn", "Zn", "Zn", "Cu", "Cu", "Cu", "Cu", "Zn", "Zn", "Zn", "Zn", "Cu", "Cu", "Cu", "Cu", "Zn", "Zn", "Zn", "Zn", "Cu", "Cu", "Cu", "Cu", "Zn", "Zn", "Zn", "Zn", "Cu", "Cu", "Cu", "Cu"], "positions_angstrom": [[3.713, 4.114, 5.5], [3.713, 8.003, 5.502], [0.271, 2.022, 5.806], [2.697, 6.058, 6.321], [5.529, 0.083, 6.372], [5.529, 3.96, 6.371], [2.684, 2.023, 6.149], [0.149, 6.058, 6.53], [1.631, 3.757, 7.514], [1.63, 0.295, 7.516], [4.666, 3.684, 8.126], [4.666, 0.357, 8.128], [3.124, 6.056, 8.607], [0.253, 2.021, 9.157], [2.876, 8.07, 9.166], [2.877, 4.042, 9.165], [5.584, 6.056, 9.18], [2.703, 2.02, 9.693], [1.18, 4.453, 10.339], [1.18, 7.654, 10.339], [4.072, 4.453, 10.869], [4.071, 7.66, 10.87], [5.609, 2.02, 11.505], [2.665, 6.056, 11.97], [5.777, 8.071, 12.026], [5.777, 4.041, 12.026], [3.158, 2.021, 12.058], [0.196, 6.056, 12.561], [1.782, 3.677, 13.103], [1.782, 0.364, 13.103], [4.598, 3.649, 13.74], [4.598, 0.392, 13.74], [3.111, 6.056, 14.404], [5.976, 2.021, 14.93], [2.809, 0.024, 14.816], [2.808, 4.017, 14.816], [5.578, 6.057, 14.87], [2.685, 2.021, 15.347], [0.986, 4.246, 15.705], [0.986, 7.868, 15.705], [4.122, 4.01, 17.792], [4.123, 8.102, 17.793], [6.956, 4.093, 17.671], [6.956, 8.019, 17.671], [5.412, 6.056, 18.067], [5.52, 2.021, 18.014], [2.813, 6.056, 17.926], [2.703, 2.02, 17.525], [4.102, 6.06, 20.047], [4.027, 2.023, 19.898], [7.003, 6.059, 19.877], [7.101, 2.024, 19.804], [5.571, 4.007, 19.863], [5.571, 8.112, 19.863], [2.649, 4.073, 19.826], [2.648, 8.046, 19.825], [4.112, 4.048, 21.957], [4.112, 8.084, 21.957], [7.0, 4.048, 21.957], [7.0, 8.084, 21.957], [5.556, 6.066, 21.957], [5.556, 2.03, 21.957], [2.668, 6.066, 21.957], [2.668, 2.03, 21.957], [4.112, 6.066, 24.012], [4.112, 2.03, 24.012], [7.0, 6.066, 24.012], [7.0, 2.03, 24.012], [5.556, 4.048, 24.012], [5.556, 8.084, 24.012], [2.668, 4.048, 24.012], [2.668, 8.084, 24.012]]}, "run_times": ["search of a film's placings with PET-MAD (72 atoms): 64 s on 16 vCPUs (AMD EPYC).", "r²SCAN+rVV10 relaxation of a slab, 5 runs (32 to 72 atoms): 52 to 138 s each on 16 vCPUs (AMD EPYC, Intel Xeon).", "r²SCAN+rVV10 levels of a slab (72 atoms): 68 s on 16 vCPUs (AMD EPYC)."]}